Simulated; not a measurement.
{"formula": "ZrCoSi", "space_group": "Pnma", "property": "a calculation that gave no result", "of": {"calculation": "magnetocrystalline anisotropy", "settings": {"functional": "r2SCAN", "self-consistent": false}}, "method": {"name": "magnetocrystalline anisotropy, for the crystal as relaxed in r²SCAN", "program": "dft"}, "notes": ["The remaining notes are on the crystal's structure and ground state.", "r²SCAN can give a metal moments that are too large, or that the real one lacks, and can choose the wrong order."], "caution": "The crystal's structure or ground state is in some doubt; see the notes after the results.", "structure": {"cell": {"a": 6.448, "b": 3.896, "c": 7.056}, "sites": [["Zr", "4c", 0.0013, 0.25, 0.1955], ["Co", "4c", 0.1495, 0.25, 0.5658], ["Si", "4c", 0.2854, 0.25, 0.8948]], "relaxed_in": "r²SCAN", "starting_structure": "a calculated one from the Materials Project"}, "ground_state": {"method": "r²SCAN", "program": "dft", "energy_above_hull_meV_per_atom": 0, "magnetic_order": "ferromagnetic", "kind_of_order_is_decided_in_this_method": false}, "notes_on_the_results": {"notes": ["The anisotropy is not settled, since the spins' response to spin–orbit coupling comes out unstable. An unstable response may be the method's fault, or the calculated collinear order may be no minimum.", "The remaining notes are on the crystal's structure and ground state.", "The magnetic order is undecided, since the lowest states are too close to rank with confidence."]}, "run_times": {"this_calculation": ["r²SCAN single point with force-theorem magnetic anisotropy, stopped by an error, 3 runs (12 atoms, 250 k-points, spin-polarised): 29 s to 2.1 min each on 16 vCPUs (AMD EPYC), summing to 3.4 min."]}}